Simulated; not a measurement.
{"film": "amorphous In–Zn oxide (In:Zn = 1:2)", "defect": "one added H", "method": "Plane-wave PAW DFT in VASP 6.6.1, with the potentials In_d, Ga_d_GW, Zn, O and H, at 450 eV, in a periodic amorphous cell of about 72 metal atoms, made self-consistent at the one k-point (¼, ¼, ¼). Each run begins with a rough one in PBEsol, which in a charged cell gives a BRMIX warning, as it starts from neutral atoms. Every run is a single point at a structure that r²SCAN relaxed in our DFT code, in a cell that a learned potential had quenched. A defect's structure is a minimum from a search about one site. It needn't be the lowest there, nor its charge the stable one. The cell has one defect for about 100 O, and a uniform background cancels any charge. Its O are matched to the perfect film's by the least movement, which also names any vacant site, and a distance from the defect is from the nearest of that site and its H. The O K edge is the absorption of X-rays by one O's 1s electron, in the dipole approximation, as the mean of three polarisations. The cell is made self-consistent, without spin, with a whole 1s electron or half of one taken from that O and from the cell, in the meta-GGA r²SCAN or LAK. With that density held, the empty levels are found at four special k-points. A line's energy is its level, plus the cost in total energy of the whole hole in the same functional, plus one constant for each method, which puts crystalline ZnO's highest peak at 537.6 eV, the median of seven published spectra, which span 1.1 eV. Lines are Gaussians, 1 eV wide at half height, and there are no vibrations or excitations of a second electron. Everything is for 528 to 548 eV. The edge is where the cross-section first reaches 0.25 Mb, the mean energy is weighted by it, and a peak is a maximum that stands out by 3% of the highest. An initial-state shift is the depth of r²SCAN's 1s level with no hole, less the mean in the perfect cell. For that, the levels of the half of the atoms that lie furthest from the defect are aligned with the perfect cell's. The O is the hydroxyl's, or at a vacancy the one within 4 Å whose level the vacancy changes most, up or down. It's compared with the O at the same site of the perfect film. A film's spectrum would be the mean over all its O. The initial-state shifts aren't corrected for the charged defect's periodic images or background. In, Ga and Zn count as bonded to O within 2.65, 2.35 and 2.5 Å, and to H within 2.45, 2.2 and 2.25, and H to O within 1.3.", "film's_making": "The film is modelled by 7 cubic, periodic and stoichiometric cells of 156 atoms, with no surface and no hydrogen of their own. A learned potential cooled each from a melt, at 10 K/ps from 1,900 to 700 K, at no pressure. 1 more of this film's cells was dropped for beginning to crystallise. r²SCAN relaxed the cells to zero pressure, though a cube keeps a shear stress of about 1 GPa, and aged them: it put a vacancy (neutral, and +2) or a proton at each O, or a hydride beside each metal atom, relaxed, undid that and relaxed again, and kept any form that was over 0.04 eV lower with no O–O or metal–metal bond. A wider search can still find lower ones. A sputtered or ALD film isn't made so, and its structure may differ.", "known_errors": "At three sites in r²SCAN with a whole hole, a 3×3×3 mesh in place of the four k-points changed the cross-section by 1% on average, and moved the edge and peaks by at most 0.1 eV, though a faint peak can come or go. No larger cell was tried, and no second code has repeated a spectrum.", "lab_check": "Six measured peaks of crystalline β-Ga₂O₃, In₂O₃ and Mg(OH)₂ were compared with our nearest ones. On the scale that we had fixed beforehand, from the highest peaks of ZnO and MgO, r²SCAN's with a whole hole were 1.0 eV off on average, or 30% of the peaks' spacing, which misses our bar of 15%. That matched different peaks of MgO, so after seeing the spectra we set the scale here on ZnO alone. On it the miss is 0.5 eV (15%) with a whole hole in either functional, which is no fresh test. Half a hole does as well on the oxides, but gives no separate first peak in the hydroxide. The heights weren't checked, and we found no measured spectrum of a film like these or of a defect.", "series": "O K edges: added H atoms in amorphous In–Zn oxide (In:Zn = 1:2)", "cell": {"name": "cell 5, site 111", "atoms_with_no_defect": "In24 Zn48 O84", "side_Å": 12.48, "film's_density_g/cm³": 6.17}, "charge": "+1", "hydrogen_is": "a hydroxyl", "atoms_within_4_Å_of_the_defect_or_described_below,_by_their_numbers_in_this_cell,_xyz_in_Å": "H 156: 0.00 0.00 0.00; O 111: -0.85 -0.55 -0.19; O 99: 1.19 0.78 0.42; Zn 40: -1.42 -0.69 1.63; Zn 41: 0.08 -2.34 -0.37; Zn 50: 1.70 1.05 -1.43; O 82: 0.01 1.09 -2.32; In 14: -1.85 1.29 -1.23; Zn 52: 2.28 -0.54 1.34; In 0: 0.41 2.14 1.73; O 107: -1.61 2.25 0.72; O 73: 1.67 -2.30 0.71; O 78: -0.74 0.86 2.93; O 114: 2.72 -0.50 -1.94; O 105: -0.53 -2.07 2.66; In 8: -0.46 -0.99 -3.28; O 136: 0.33 -2.64 -2.25; O 113: -2.34 -0.29 -2.75; Zn 39: 0.23 -0.64 3.73; O 109: -3.19 -0.30 2.07; O 72: 2.12 -0.49 3.33; O 145: -1.34 -3.75 -0.34", "about_this_form": ["The film doesn't go back once this defect is undone, so its changes include a lasting rearrangement."], "O": "atom 111", "is": "a hydroxyl's O", "neighbours_(and_how_many_O_each_metal_has)": "Zn at 1.92 Å (4 O), Zn at 2.02 Å (4 O), In at 2.34 Å (6 O); H at 1.031 Å", "from_the_defect_Å": 1.03, "in_the_perfect_film": "Zn at 1.92 Å (4 O), Zn at 1.99 Å (4 O), Zn at 2.06 Å (4 O), In at 2.28 Å (6 O)", "moved_from_there_Å": 0.37, "initial-state_shift_in_r²SCAN_eV": 0.76, "of_which_the_change_from_the_perfect_film_eV": 0.5, "absorption_in_the_perfect_film": {"cross-section_in_Mb_at_every_0.5_eV_from_528_eV": {"r²SCAN, whole hole": "0.00 0.00 0.00 0.00 0.00 0.01 0.04 0.13 0.29 0.53 0.80 0.97 1.06 1.10 1.06 0.91 0.76 0.71 0.70 0.67 0.73 0.75 0.62 0.52 0.45 0.41 0.39 0.37 0.32 0.28 0.32 0.33 0.33 0.37 0.41 0.43 0.41 0.37 0.36 0.35 0.37", "r²SCAN, half a hole": "0.00 0.00 0.00 0.00 0.01 0.04 0.10 0.20 0.32 0.49 0.68 0.87 1.06 1.17 1.12 0.99 0.95 0.99 0.91 0.90 0.97 0.90 0.79 0.69 0.60 0.56 0.54 0.44 0.36 0.38 0.38 0.36 0.39 0.43 0.47 0.47 0.44 0.42 0.39 0.39 0.44", "LAK, whole hole": "0.00 0.00 0.00 0.00 0.00 0.01 0.05 0.15 0.31 0.55 0.82 0.96 1.05 1.06 1.01 0.86 0.72 0.67 0.66 0.64 0.69 0.71 0.59 0.50 0.44 0.40 0.38 0.36 0.31 0.27 0.31 0.33 0.32 0.37 0.41 0.42 0.40 0.37 0.35 0.34 0.35"}, "peaks_in_eV_(and_Mb)": {"r²SCAN, whole hole": "534.5 (1.10), 538.3 (0.76), 545.5 (0.43)", "r²SCAN, half a hole": "534.6 (1.18), 536.4 (0.99), 538.0 (0.97), 545.3 (0.47)", "LAK, whole hole": "534.4 (1.07), 538.3 (0.72), 545.5 (0.42)"}, "edge_eV": {"r²SCAN, whole hole": 531.89, "r²SCAN, half a hole": 531.74, "LAK, whole hole": 531.83}, "mean_energy_eV": {"r²SCAN, whole hole": 538.33, "r²SCAN, half a hole": 538.49, "LAK, whole hole": 538.29}}, "absorption_with_the_defect": {"cross-section_in_Mb_at_every_0.5_eV_from_528_eV": {"r²SCAN, whole hole": "0.00 0.00 0.00 0.00 0.00 0.00 0.00 0.01 0.02 0.07 0.15 0.27 0.44 0.60 0.73 0.85 0.96 0.95 0.84 0.83 0.87 0.87 0.97 1.18 1.27 1.26 1.09 0.76 0.58 0.54 0.46 0.36 0.31 0.29 0.27 0.27 0.29 0.30 0.30 0.32 0.33", "r²SCAN, half a hole": "0.00 0.00 0.00 0.00 0.00 0.00 0.01 0.02 0.05 0.10 0.17 0.26 0.37 0.50 0.65 0.82 0.91 0.86 0.80 0.85 0.86 0.84 0.89 0.94 0.95 1.09 1.35 1.30 1.14 1.05 0.86 0.67 0.51 0.43 0.38 0.37 0.37 0.35 0.37 0.39 0.36", "LAK, whole hole": "0.00 0.00 0.00 0.00 0.00 0.00 0.00 0.01 0.02 0.07 0.14 0.25 0.41 0.56 0.70 0.83 0.96 0.95 0.83 0.80 0.86 0.88 0.95 1.15 1.24 1.22 1.09 0.78 0.57 0.51 0.45 0.36 0.31 0.28 0.27 0.27 0.29 0.30 0.30 0.31 0.33"}, "peaks_in_eV_(and_Mb)": {"r²SCAN, whole hole": "536.2 (0.98), 540.1 (1.27)", "r²SCAN, half a hole": "536.0 (0.91), 541.1 (1.38)", "LAK, whole hole": "536.2 (0.98), 540.0 (1.24)"}, "edge_eV": {"r²SCAN, whole hole": 533.43, "r²SCAN, half a hole": 533.47, "LAK, whole hole": 533.49}, "mean_energy_eV": {"r²SCAN, whole hole": 539.48, "r²SCAN, half a hole": 540.07, "LAK, whole hole": 539.51}}, "change_from_the_perfect_film_eV": {"edge": {"r²SCAN, whole hole": 1.54, "r²SCAN, half a hole": 1.73, "LAK, whole hole": 1.67}, "mean energy": {"r²SCAN, whole hole": 1.15, "r²SCAN, half a hole": 1.58, "LAK, whole hole": 1.21}}, "run_times": ["r²SCAN ground state, with core levels and field gradients, in VASP, 2 runs (156 to 157 atoms): 507 to 573 s each on 16 vCPUs (AMD EPYC).", "r²SCAN single point with a core hole, and its absorption at that density, in VASP, 2 runs (156 to 157 atoms): 1,626 to 2,093 s each on 16 vCPUs (AMD EPYC, Intel Xeon).", "r²SCAN single point with half a core hole, and its absorption at that density, in VASP, 2 runs (156 to 157 atoms): 1,531 to 1,816 s each on 16 vCPUs (AMD EPYC).", "LAK single point with a core hole, and its absorption at that density, in VASP, 2 runs (156 to 157 atoms): 1,704 to 2,486 s each on 16 vCPUs (AMD EPYC).", "LAK ground state, with core levels and field gradients, in VASP, 2 runs (156 to 157 atoms): 672 to 826 s each on 16 vCPUs (AMD EPYC, Intel Xeon)."]}